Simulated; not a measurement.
{"subject": "Segregation of N to the coincidence interface of Ir(111) with TiN(001)", "series": ["Guests at the coincidence interface of Ir(111) with TiN(001), in which the guest changes", "N at the interfaces of Ir (fcc), in which the other material or the faces that meet changes"], "method": "Plane-wave PAW r²SCAN, at a cutoff of 570 eV, with no spin–orbit coupling, zero-point energy or entropy. The periodic cell has 184 sites and one guest for every 1.02 nm² of the interface, 9.8 Å from its images. Its size is fixed, and its second interface, whose atoms are held, is 13.5 Å away across the Ir. The learned potential PET-MAD proposed forms at the interface from 112 starts. r²SCAN relaxed 7 of those forms, mostly the likeliest to be lowest. The perfect crystal, in a cell of 108 sites, was searched likewise. The starts had the guest both on sites and in holes, and an atom that it replaces goes to the perfect crystal. A guest beside a vacancy wasn't tried, and a large one may lie lower there. Nor was it tried on the sites of the TiN or inside that, where it may lie lower. Relaxations ran to 0.015 eV/Å, looser than the program's default, on 4 k-points with a Gaussian smearing of 0.25 eV. Each energy is a single point on 25 k-points, at a smearing of 0.15 eV, with a search for lower electronic states, extrapolated to no smearing. In those the program solves a few k-points and interpolates to the rest, which isn't its default, and the search's trials take a coarser mesh. The other cells' meshes are about as dense. The other methods are such single points on r²SCAN's lowest structures, scaled to their own volume of Ir: PBEsol (480 eV, lengths × 0.9959) and RPBE (480 eV, lengths × 1.011). Neighbours are an element's atoms up to 1.25 times as far as its nearest. A segregation energy is a form's energy less that of the guest's lowest form in the perfect crystal, so a negative one means that the interface binds it. Whether the guest would dissolve or precipitate isn't tested.", "known_errors": "In our tests on 6 cases at interfaces, twice the area moved the lowest segregation energy by 0.04 eV on average (8% of the mean size, and at most 0.11 eV), and the change in the work of separation by 0.07 eV on average (8% of the mean size, and at most 0.18 eV). Harder searches on other potentials found a form over 0.05 eV lower, in the bulk or at the interface, in none of 20 random cases, and on the faces in 4 of 20. None of those tests had a compound wire or SiO2. ", "lab_check": "Too few measurements could be compared to pass or fail our segregation energies at interfaces. Against the only one, a loosely measured enthalpy at Al's interface with Al₂O₃, r²SCAN bound the guest too weakly, by 57% of the measured size.", "clean_interface": {"method": "r²SCAN", "surface_cells_of_wire_and_partner": [16, 11], "angle_between_their_shortest_lattice_vectors_deg": 4.3, "wire_strain_percent": 0, "partner_principal_strains_percent": [3.6, 0.3], "wire_thickness_A": 13.5, "partner_thickness_A": 8.8, "wire_atoms_in_a_full_layer": 16, "wire_atoms_added_at_the_interface": 0, "wires_outer_layers": [{"atoms": 16, "spacing_from_the_partners_first_layer_A": 2.41}], "pairs_across_the_interface": {"Ir-N": {"shortest_A": 2.13, "within_2.54_A": {"pairs_per_nm2": 3.9, "mean_A": 2.17}}, "Ir-Ti": {"shortest_A": 2.52, "within_3.61_A": {"pairs_per_nm2": 42.0, "mean_A": 2.97}}}, "work_of_separation_J_m2": 2.15, "work_of_parting_one_layer_within_the_wire_J_m2": 4.03, "found_by": "learned potentials' searches over translations and the number of the wire's atoms, with the lowest forms relaxed in r²SCAN. The orientation and termination were chosen, and the interface was kept sharp."}, "in_the_perfect_crystal": [{"form": "interstitial", "r²SCAN": {"nearest_site_of_the_clean_cell_A": 1.66, "guest_to_neighbours_A": {"Ir": [1.9, 1.9, 1.9, 1.9]}, "guest_Voronoi_volume_A3": 10.3, "largest_move_of_the_host_A": 0.24, "guest_Bader_charge_e": -0.93}}, {"form": "in place of Ir", "r²SCAN": {"site_without_the_guest": {"neighbours": "12 Ir at a mean 2.72 Å", "Voronoi_volume_A3": 14.2}, "guest_off_that_site_A": 1.07, "guest_to_neighbours_A": {"Ir": [1.96, 1.96, 1.96]}, "guest_Voronoi_volume_A3": 13.2, "largest_move_of_the_host_A": 0.06, "guest_Bader_charge_e": -0.76, "above_the_lowest_eV": 0.93}}], "at_the_interface": [{"form": "interstitial, 0.3 Å from the plane", "such_places_per_nm2": 0.98, "r²SCAN": {"nearest_site_of_the_clean_cell_A": 1.73, "guest_to_neighbours_A": {"Ti": [1.93], "Ir": [1.93, 1.94, 2.01], "N": [2.35, 2.67]}, "guest_Voronoi_volume_A3": 9.2, "largest_move_of_the_host_A": 0.23, "guest_Bader_charge_e": -1.07, "segregation_energy_eV": -1.98}}, {"form": "interstitial, 0.4 Å from the plane", "such_places_per_nm2": 0.98, "r²SCAN": {"nearest_site_of_the_clean_cell_A": 1.64, "guest_to_neighbours_A": {"Ir": [1.92, 1.94, 1.95], "Ti": [1.95], "N": [2.39, 2.86, 2.89]}, "guest_Voronoi_volume_A3": 9.6, "largest_move_of_the_host_A": 0.32, "guest_Bader_charge_e": -1.01, "segregation_energy_eV": -1.88}}, {"form": "interstitial, 0.4 Å from the plane", "such_places_per_nm2": 0.98, "r²SCAN": {"nearest_site_of_the_clean_cell_A": 1.65, "guest_to_neighbours_A": {"Ir": [1.92, 1.94, 2.0], "Ti": [1.92], "N": [2.27]}, "guest_Voronoi_volume_A3": 9.4, "largest_move_of_the_host_A": 0.28, "guest_Bader_charge_e": -1.06, "segregation_energy_eV": -1.72}}, {"form": "interstitial, 2.5 Å from the plane", "such_places_per_nm2": 0.98, "r²SCAN": {"nearest_site_of_the_clean_cell_A": 1.65, "guest_to_neighbours_A": {"Ir": [1.93, 1.93, 1.94, 1.94]}, "guest_Voronoi_volume_A3": 10.5, "largest_move_of_the_host_A": 0.28, "guest_Bader_charge_e": -0.93, "segregation_energy_eV": -1.65}}, {"form": "interstitial, 0.4 Å from the plane", "such_places_per_nm2": 0.98, "r²SCAN": {"nearest_site_of_the_clean_cell_A": 1.72, "guest_to_neighbours_A": {"Ir": [1.95, 1.96, 1.98], "Ti": [2.08, 2.16], "N": [2.42, 2.43]}, "guest_Voronoi_volume_A3": 9.3, "largest_move_of_the_host_A": 0.33, "guest_Bader_charge_e": -1.1, "segregation_energy_eV": -1.57}}, {"form": "interstitial, 2.6 Å from the plane", "such_places_per_nm2": 0.98, "r²SCAN": {"nearest_site_of_the_clean_cell_A": 1.62, "guest_to_neighbours_A": {"Ir": [1.92, 1.93, 1.93, 1.94]}, "guest_Voronoi_volume_A3": 10.5, "largest_move_of_the_host_A": 0.31, "guest_Bader_charge_e": -0.93, "segregation_energy_eV": -1.54}}], "lowest_form": {"segregation_energy_eV": {"r²SCAN": -1.98, "PBEsol": -2.23, "RPBE": -1.95}, "agreement": "The methods agree on the sign. In r²SCAN, PBEsol and RPBE the interface binds the guest. They span 0.28 eV, or 13% of the largest."}, "cohesion": {"method": "The cell is parted between its two materials by 13 Å of vacuum, with a dipole correction, and relaxed. The change in the work of separation is the guest's energy on the faces less that in its lowest form at the interface (Rice and Wang's measure), so a positive one strengthens it and a negative one embrittles it. This is ideal brittle parting, with no plasticity, and it matters only as far as the guest gathers there. r²SCAN relaxed 3 of the potential's forms on the faces. The two materials stay joined at the cell's second interface.", "lab_check": "This sort missed its lab check, of the sign of a guest's effect on adhesion. With the guest in the lowest form that counted on either face, r²SCAN (in some cases r²SCAN+rVV10) had the right sign in 12 of 13 cases where it lowers a measured adhesion, and in 6 of 11 where it raises one (3 of 11 before we found values on oxides' faces unsound, and stopped counting them). With the guest kept on the wire's face those were 9 of 13 and 9 of 11. Most of the measurements are loose, and a bare face can be far more reactive than a real one.", "with_the_guest_on_the_face_of_the_wire": {"form": "added, 1.1 Å beyond the outermost plane of the face of Ir", "r²SCAN": {"guest_to_neighbours_A": {"Ir": [1.94, 1.94, 1.94]}, "largest_move_of_the_host_A": 0.1, "guest_Bader_charge_e": -0.8, "change_in_work_function_eV": 0.02, "segregation_energy_eV": -3.1}, "change_in_work_of_separation_eV_per_guest": {"r²SCAN": -1.12, "PBEsol": -1.04, "RPBE": -1.14}, "at_this_coverage": {"r²SCAN": {"J_m2": -0.18, "percent_of_the_clean_work": -8.1}}, "agreement": "The methods agree on the sign. In r²SCAN, PBEsol and RPBE it lowers the work of separation of the interface. They span 0.10 eV, or 9% of the largest."}, "with_the_guest_on_the_face_of_the_other_material": {"form": "added, 1.0 Å beyond the outermost plane of the face of TiN", "r²SCAN": {"guest_to_neighbours_A": {"N": [1.4]}, "largest_move_of_the_host_A": 0.17, "guest_Bader_charge_e": -0.81, "change_in_work_function_eV": 0.38, "segregation_energy_eV": -1.95}, "change_in_work_of_separation_eV_per_guest": {"r²SCAN": 0.03, "PBEsol": 0.19, "RPBE": -0.04}, "at_this_coverage": {"r²SCAN": {"J_m2": 0.0, "percent_of_the_clean_work": 0.2}}, "agreement": "In PBEsol it raises the work of this parting, which isn't the easiest. In r²SCAN and RPBE the value is within 0.05 eV of zero. They span 0.23 eV, or 121% of the largest."}}, "structure": {"about": "The lowest form at the interface, relaxed in r²SCAN, in Å, from the guest outwards. The interface is normal to z.", "cell": [[-2.719, 9.418, 0.0], [-10.875, 0.0, 0.0], [0.257, 1.397, 22.301]], "atoms": "N 0.00 0.00 0.00; Ti 1.08 0.49 1.52; Ir -1.44 -0.72 -1.06; Ir 1.44 -0.73 -1.07; Ir -0.03 1.74 -1.01; N -1.12 0.96 1.82; Ti -1.28 -1.54 1.49; N 0.71 -1.89 1.74; Ir -0.06 -3.06 -1.06; Ir -0.02 0.13 -3.27; Ir 2.66 1.66 -0.98; Ti -0.67 2.96 1.30; Ir -2.74 1.72 -1.00; N 1.41 2.52 1.78; N 3.12 0.00 1.75; Ti -3.08 1.17 1.46; Ti 2.72 -2.10 1.44; Ti -1.00 0.78 3.67; N 1.05 0.36 3.73; N -3.54 -0.91 1.49; N -1.40 -1.36 3.59; Ir 2.64 -3.03 -0.99; Ir 1.34 -2.24 -3.24; Ti 0.70 -1.82 3.68; Ir -1.39 -2.21 -3.25; Ir -4.07 -0.69 -0.64; Ir -2.74 -3.03 -0.94; Ir -2.75 0.14 -3.18; Ir 2.72 0.15 -3.20; Ir 4.04 -0.70 -0.95; Ti 0.38 -4.04 1.26; Ir 1.35 2.48 -3.19; N -1.72 -3.53 1.68; Ir -1.37 2.49 -3.22; Ti 3.48 2.07 1.44; Ir 1.26 4.02 -0.98; Ir -1.41 4.05 -1.01; N -2.74 3.36 1.74; Ti 1.44 2.56 3.73; N -0.66 2.94 3.79; Ti 3.15 -0.09 3.72; N -3.17 1.22 3.62; N 2.80 -2.21 3.64; Ti -3.87 -3.05 1.42; Ti -3.54 -0.93 3.60; Ti 1.75 4.66 1.46; N 2.42 -4.39 1.75; Ti -1.78 -3.52 3.65; Ti 5.17 -0.47 1.45; N 0.33 -3.94 3.74; N 3.53 2.09 3.70; Ir -4.09 -2.23 -3.09; Ir -0.03 -4.57 -3.25; Ir 4.07 -2.23 -3.15; Ir -0.02 -1.44 -5.42; Ir 1.36 0.93 -5.39; Ir -1.40 0.92 -5.41; Ti -2.75 3.34 3.66; Ir 4.09 2.50 -3.04; Ir 4.00 4.03 -0.60; N -5.27 1.66 1.54; Ir -4.10 2.48 -3.18; Ir -5.49 1.66 -0.58; N 4.91 -2.67 1.50; Ir -4.08 4.05 -0.98; N 3.92 4.20 1.54; N -1.04 0.78 5.81; Ti 1.07 0.36 5.90; Ti -1.42 -1.43 5.73; N -3.88 -3.07 3.60; N 0.68 -1.81 5.84; Ir 5.33 -3.03 -0.66; Ti 2.42 -4.32 3.68; N 1.80 4.65 3.64; Ir 2.72 -1.43 -5.38; Ir -2.74 -4.59 -3.14; Ir -5.41 0.13 -3.03; Ir 2.70 -4.59 -3.22; Ir -2.77 -1.42 -5.39; Ir -0.01 3.27 -5.40; Ti -4.84 3.80 1.46; N 5.25 -0.50 3.62; N 1.44 2.48 5.89; Ti -0.66 2.94 5.86; Ti -3.14 1.17 5.71; Ti -5.28 1.67 3.63; Ti 4.89 -2.66 3.65; N 3.15 -0.06 5.87; Ir -1.41 -3.79 -5.41; Ir 1.35 -3.80 -5.42; Ir 4.09 0.93 -5.34; Ti 2.78 -2.22 5.79; N -3.52 -0.93 5.73; Ti 3.90 4.22 3.64; Ir 2.72 3.29 -5.32; Ir -4.12 0.92 -5.38; Ir -2.76 3.27 -5.40; N -1.78 -3.51 5.80; Ti 0.31 -3.95 5.84; Ti 3.52 2.04 5.85; N -4.87 3.77 3.61; N -2.75 3.35 5.81; Ti -3.87 -3.03 5.73; Ti 1.85 4.67 5.78; Ir 4.08 -3.78 -5.35; Ir 5.44 -4.56 -3.04; Ir -4.09 -3.79 -5.34; Ir 1.34 -0.65 -7.58; N -0.31 5.05 5.85; Ir 5.44 -1.43 -5.33; Ir -1.40 -0.64 -7.61; Ir -0.04 1.70 -7.59; Ti 5.26 -0.51 5.75; N -1.46 -1.37 7.67; N -5.26 1.63 5.75; N 4.91 -2.63 5.78; N 0.97 0.25 7.97; Ti -1.14 0.69 7.93; N 3.92 4.22 5.78; Ir -0.04 -3.00 -7.60; Ir 2.73 1.72 -7.54; Ti 0.57 -1.80 8.02; Ir -2.75 1.70 -7.63; Ir -5.46 3.27 -5.36; N -3.15 1.19 7.63; N -0.70 2.84 7.93; Ti -4.89 3.83 5.74; Ti 1.40 2.69 8.00; N 2.81 -2.22 7.77; Ir 2.72 -3.00 -7.57; Ir 4.09 -0.63 -7.55; Ti 3.25 -0.25 7.98; Ir -2.74 -2.99 -7.64; Ir 1.37 4.06 -7.55; Ir -4.10 -0.64 -7.64; Ti -3.50 -0.87 7.93; Ir -1.40 4.05 -7.59; N 0.31 -4.02 7.92; Ti -1.81 -3.49 8.01; N 3.60 2.14 7.95; Ti -2.80 3.25 7.93; N 1.82 4.65 7.77; N -3.86 -3.03 7.86; N 5.29 -0.48 7.89; Ir -5.45 1.71 -7.63; Ti -0.34 5.20 8.00; Ir -4.10 4.06 -7.64; Ti -5.16 1.68 7.94; Ir 5.44 -2.99 -7.57; Ti 4.98 -2.74 7.97; Ir -0.03 0.14 -9.81; N -4.84 3.76 7.68; Ti 4.02 4.20 8.00; Ir 0.32 0.00 10.05; Ir 1.35 -2.21 -9.75; Ir 2.72 0.15 -9.72; Ir 1.36 2.49 -9.70; Ir -1.37 -2.18 -9.83; Ir -2.73 0.16 -9.86; Ir -1.39 2.51 -9.83; Ir -1.10 2.38 10.00; Ir -2.41 0.01 10.28; Ir -1.06 -2.36 10.31; Ir 1.65 -2.37 10.36; Ir 4.07 -2.19 -9.74; Ir -0.01 -4.55 -9.81; Ir 1.63 2.35 10.44; Ir 2.98 -0.01 10.43; Ir 4.04 2.49 -9.81; Ir -4.08 2.51 -9.85; Ir -4.12 -2.23 -9.91; Ir -6.80 4.07 -7.58; Ir -3.80 -2.38 10.07; Ir 2.72 -4.58 -9.71; Ir -2.75 -4.57 -9.83; Ir 4.28 2.35 10.07; Ir -3.82 2.38 10.28; Ir -5.48 0.13 -9.90; Ir -2.46 4.76 10.05; Ir 0.28 4.71 10.41; Ir 4.33 -2.37 10.41; Ir 5.71 -0.02 10.03; Ir 2.95 4.71 10.34; Ir 5.42 -4.55 -9.75; Ir -5.19 4.72 10.29"}, "run_times": ["relaxations with the learned potential PET-MAD, which propose the guest's sites, 3 runs (108 to 184 atoms): 73 to 561 s each on 16 vCPUs (AMD EPYC).", "r²SCAN relaxation, 3 runs (108 to 109 atoms): 135 to 290 s each on 8 vCPUs (AMD EPYC).", "r²SCAN single point, with a search for lower electronic states, in the DFT code (108 atoms): 302 s on 16 vCPUs (AMD EPYC).", "r²SCAN single point, with a search for lower electronic states, in the DFT code, 12 runs (109 to 185 atoms): 39 to 101 s each on one H200.", "r²SCAN single point, with a search for lower electronic states, in the DFT code (108 atoms): 45 s on one H100.", "PBEsol stresses of the perfect crystal, for its lattice, in the DFT code (1 atoms): 5 s on 16 vCPUs (AMD EPYC).", "PBEsol single point, with a search for lower electronic states, in the DFT code (109 atoms): 26 s on one H100.", "PBEsol single point, with a search for lower electronic states, in the DFT code, 6 runs (108 to 185 atoms): 21 to 40 s each on one H200.", "RPBE stresses of the perfect crystal, for its lattice, in the DFT code (1 atoms): 5 s on 16 vCPUs (AMD EPYC).", "RPBE single point, with a search for lower electronic states, in the DFT code, 7 runs (108 to 185 atoms): 22 to 41 s each on one H200.", "r²SCAN relaxation, 10 runs (184 to 185 atoms): 15 to 22 s each on one H200.", "r²SCAN relaxation, 4 runs (184 to 185 atoms): 552 to 979 s each on 16 vCPUs (AMD EPYC)."]}